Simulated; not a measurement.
{"material": "amorphous SrTiO₃", "defect": "H in place of O", "method": "These results are calculated by density functional theory, in the hybrid HSE06 unless a key names another functional. The film is modelled by 6 periodic cells, with no surface, which were chosen from 8 for a low energy and a wide gap. First the learned potential PET-MAD-S 1.6 quenched them from the melt at about 60 K/ps, with springs to keep hot anions from pairing. r²SCAN then aged each by keeping whichever of over 100 local disturbances lowered it, and r²SCAN+rVV10 relaxed it to zero stress. Plain r²SCAN then relaxed its atoms once more. Each site is a random O atom of a cell. The film only relaxes about the defect, and isn't melted or annealed with it, so an impurity that was there during growth may be bonded otherwise. Our plane-wave PAW DFT code relaxed each charge at fixed volume and spin, first in r²SCAN (500 eV) from distorted starts and from the neighbouring charges' structures, and then in HSE06 (450 eV) from the best of those, at Γ. Spin–orbit coupling and zero-point motion are left out. Charged cells have Kumagai and Oba's correction, and vertical levels that of Gake et al., both in our own code, with the film's dielectric constants from perturbation theory in r²SCAN, at Γ in one to three of its cells.", "known_error": "In our tests, mostly on vacancies, H and main-group guests in oxides and nitrides, a site's thermodynamic level in HSE06 moved by 0.05 eV in VASP at the same structures (root mean square), by 0.2 in a cell four times as large, and by 0.2 with 60% more starts, which moved a mean of six sites by 0.1. Most hardly moved, and a few by 1 eV or more. Those starts moved HSE06's vertical levels by 0.4 eV, and formation energies in both HSE06 and r²SCAN by 0.2, apart from two sites in Si₃N₄. Where we compared them, HSE06's gaps of such cells lay from about 1.5 eV under measured ones (SiO₂ and AlN) to about 1 over (Nb₂O₅), so whether a level near an edge is in a real film's gap isn't settled.", "check_against_measurements": "In HSE06, eleven vertical levels in amorphous oxides were 0.9 eV from measured absorption, photoemission and detrapping energies (root mean square), which misses our bar of 0.6, though an absorption also has the attraction that these leave out. The error in a change was 1.2 eV, against 2.1 for predicting none. HSE06's thermodynamic levels in two silicate glasses failed against redox potentials in melts: under 80% of pairs were in order, and changes were worse than predicting none. A melt compensates each charge and these cells don't, and the errors follow the defect's charge, by about 1 eV for each unit.", "definitions": "A level is the Fermi level at which two relaxed charges are equal in energy, whatever barrier lies between them. A vertical level keeps the atoms of its first charge, and has no attraction between electron and hole. Each method's edges are its own highest filled and lowest empty levels of the same cell with nothing added. They can be tail states, and they and the film's own traps can lie on the miscoordinated atoms that a fast quench leaves. U is the level at which a charge gains an electron less that at which it loses one. It is given only at sites where every carrier is on or beside the defect, so its mean needn't be the difference of the mean levels. A carrier counts as spread if under about half of it lies in a sphere of 15 atoms' volume. So small a cell can't hold a shallow, hydrogen-like state. A state with no unpaired electron is spin-restricted. Each method has its own state of each charge, which is the lowest that it found, except that one with a spread carrier has to be 0.7 eV lower to count, and one with a carrier trapped elsewhere 0.5 eV. Charges that weren't tried can be lower, as the film itself can trap further carriers. A bond is any contact within 0.45 Å of the covalent radii's sum that no third atom bridges at over 80°. Formation energies have the Fermi level at the method's own valence edge, and exchange atoms with H₂ molecules and O₂ molecules. They leave out what the glass itself gained, where undoing the defect shows a gain. An atom's spin or share is that in its Voronoi cell.", "charges_tried": ["+1", "0", "−1"], "site": "2 of 6", "place_angstrom": [0.46, 11.06, 9.52], "bonds_of_the_O_that_was_there_in_r2scan": "Ti at 1.91, Ti at 1.94, Sr at 2.62, Sr at 2.65, Sr at 2.89 Å", "the_host_cells_atoms_by_number_of_bonds_in_r2scan": {"O": {"3": 7, "4": 38, "5": 17, "6": 1}, "Sr": {"6": 3, "7": 11, "8": 7}, "Ti": {"5": 13, "6": 8}}, "structure_before_relaxing_made_from_the_r2scan_host": {"lattice_angstrom": [[11.534, 0.091, -0.098], [0.096, 11.229, 0.126], [-0.103, 0.135, 11.488]], "positions_angstrom": {"O1": [8.38, 7.95, 10.13], "O2": [4.61, 2.37, 6.83], "O3": [7.2, 2.28, 3.67], "O4": [6.76, 10.89, 2.74], "O5": [7.69, 5.24, 9.97], "O6": [11.36, -0.36, 6.58], "O7": [10.7, 9.31, 10.95], "O8": [5.67, 4.85, 3.62], "O9": [4.94, 5.02, 6.46], "O10": [11.54, 4.86, 2.62], "O11": [4.14, 9.87, 1.78], "O12": [8.51, 5.2, 7.33], "O13": [3.15, 4.48, 2.19], "O14": [4.56, 5.57, 9.33], "O15": [10.23, 6.51, 8.68], "O16": [1.41, 1.75, 7.36], "O17": [5.02, 7.64, 6.05], "O18": [3.76, 7.0, 0.78], "O19": [5.46, 4.65, 0.82], "O20": [0.33, 8.1, 3.6], "O21": [6.53, 7.17, 8.21], "O22": [9.81, 6.85, 0.97], "O23": [11.4, 7.83, 6.53], "O24": [1.62, 9.09, 1.48], "O25": [8.96, 10.91, 8.82], "O26": [3.19, 9.41, 5.49], "O27": [11.47, 4.99, 6.57], "O28": [7.62, 8.98, 4.73], "O29": [4.01, 6.8, 3.72], "O30": [1.6, 4.91, 4.54], "O31": [1.08, 2.58, 1.64], "O32": [8.16, 2.4, 9.45], "O33": [10.43, 3.26, 4.6], "O34": [7.47, 1.26, 6.22], "O35": [4.3, 1.91, 1.58], "O36": [8.81, 4.68, 2.22], "O37": [8.95, 0.12, 3.73], "O38": [-1.6, 1.86, 7.68], "O39": [2.69, 11.01, 11.24], "O40": [9.75, 9.31, 2.16], "O41": [7.08, 6.46, 5.16], "O42": [8.62, 1.1, 1.15], "O43": [3.93, 11.09, 7.53], "O44": [9.85, 6.05, 4.87], "O45": [2.6, 3.55, 10.88], "O46": [1.91, 8.58, 10.61], "O47": [6.22, 7.1, 2.01], "O48": [0.29, 2.51, 9.98], "O49": [0.62, 5.16, 0.01], "O50": [7.99, 9.84, 0.37], "O51": [10.23, 3.5, 0.21], "O52": [2.38, 2.31, 4.07], "O53": [5.19, 2.52, 10.67], "O54": [3.86, 8.23, 8.31], "O55": [6.14, 9.72, 6.91], "O56": [5.38, 0.42, 4.87], "O57": [0.51, 10.89, 3.69], "O58": [8.76, 8.02, 7.04], "O59": [2.68, 6.05, 7.46], "O60": [5.0, 9.24, 10.86], "O61": [0.21, 11.08, 0.99], "O62": [6.3, 0.81, 8.45], "Sr63": [5.18, 9.21, 3.76], "Sr64": [6.05, 3.64, 8.62], "Sr65": [1.92, 0.25, 5.49], "Sr66": [8.41, 7.09, 3.1], "Sr67": [1.54, 6.69, 1.9], "Sr68": [2.83, 1.34, 9.32], "Sr69": [2.33, 0.44, 1.95], "Sr70": [2.2, 6.3, 9.93], "Sr71": [10.47, 1.81, 2.69], "Sr72": [7.65, 3.33, 0.41], "Sr73": [10.14, 9.52, 5.13], "Sr74": [10.64, 9.05, 8.55], "Sr75": [5.95, 6.85, 10.92], "Sr76": [9.91, 0.92, 10.69], "Sr77": [8.11, 4.1, 5.07], "Sr78": [2.45, 3.83, 6.55], "Sr79": [1.92, 7.34, 5.42], "Sr80": [4.8, 2.63, 3.85], "Sr81": [10.02, 4.0, 8.96], "Sr82": [5.58, 0.08, 0.41], "Sr83": [6.84, 9.65, 9.26], "Ti84": [10.31, 6.44, 6.81], "Ti85": [1.03, 10.15, 11.15], "Ti86": [4.27, 9.33, 6.96], "Ti87": [4.43, 6.47, 7.77], "Ti88": [-0.35, 4.73, 4.76], "Ti89": [0.15, 9.56, 2.52], "Ti90": [4.87, 5.97, 2.19], "Ti91": [7.12, 8.12, 6.22], "Ti92": [3.61, 8.89, 0.33], "Ti93": [4.18, 3.4, 11.87], "Ti94": [9.34, 8.48, 0.13], "Ti95": [5.41, 0.78, 6.79], "Ti96": [8.18, 6.44, 8.71], "Ti97": [11.46, 0.96, 7.76], "Ti98": [0.76, 3.48, 11.42], "Ti99": [7.25, 0.69, 4.36], "Ti100": [10.25, 5.04, 1.25], "Ti101": [8.2, 1.19, 8.06], "Ti102": [8.43, 10.74, 2.06], "Ti103": [5.31, 6.03, 5.0], "Ti104": [1.8, 3.7, 3.04], "H105": [0.46, 11.06, 9.52]}}, "gap_in_hse06_ev": 5.0, "gap_in_r2scan_ev": 3.65, "levels": [{"charges": "+1/0", "above_valence_edge_in_hse06_ev": 3.95, "below_conduction_edge_in_hse06_ev": 1.05, "above_valence_edge_in_r2scan_ev": 3.38, "notes_on_hse06": ["Here the spin changes on the atoms beside the H, and hardly on the H itself."]}, {"charges": "0/−1", "above_valence_edge_in_hse06_ev": 4.41, "below_conduction_edge_in_hse06_ev": 0.59, "above_valence_edge_in_r2scan_ev": 3.79, "notes_on_hse06": ["Here the spin changes on the atoms beside the H, and hardly on the H itself."]}], "vertical_levels": [{"from_charge": "0", "to_charge": "+1", "above_valence_edge_in_hse06_ev": 2.76, "below_conduction_edge_in_hse06_ev": 2.24}, {"from_charge": "−1", "to_charge": "0", "above_valence_edge_in_hse06_ev": 3.17, "below_conduction_edge_in_hse06_ev": 1.84}], "u_by_charge_in_hse06_ev": {"0": 0.46}, "gained_by_the_glass_itself_in_hse06_ev": 0.03, "states_in_hse06": [{"charge": "+1", "unpaired_electrons": 0, "lowest_of_the_charges_tried_at_fermi_levels": "below 3.95 eV", "formation_energy_in_hse06_ev": 1.27, "formation_energy_in_r2scan_ev": 2.16, "correction_included_in_hse06_ev": 0.08, "bonds_of_the_added_H": "Ti at 1.96, Ti at 2.16, Sr at 2.61, Sr at 2.66 Å", "unpaired_electrons_tried_in_either_method": [0], "starts": {"HSE06": 2, "r²SCAN": 9}, "largest_force_ev_per_angstrom": 0.029, "relaxed_positions_of_atoms_that_moved_over_0.15_angstrom": {"O2": [4.69, 2.28, 6.72], "O6": [11.41, -0.27, 6.85], "O10": [11.58, 4.99, 2.55], "O13": [3.07, 4.5, 2.06], "O14": [4.47, 5.47, 9.22], "O16": [1.48, 1.78, 7.49], "O18": [3.88, 7.12, 0.92], "O20": [0.11, 8.25, 3.83], "O23": [11.51, 7.8, 6.72], "O24": [1.51, 9.0, 1.59], "O34": [7.53, 1.05, 6.22], "O39": [2.54, 10.83, 11.18], "O45": [2.57, 2.96, 10.97], "O46": [1.8, 8.36, 10.76], "O48": [0.09, 2.24, 9.92], "O49": [0.85, 4.91, -0.57], "O54": [3.72, 8.17, 8.27], "O59": [2.71, 6.02, 7.18], "Sr67": [1.54, 6.56, 1.22], "Sr68": [3.1, 1.15, 9.31], "Sr70": [1.4, 6.63, 9.07], "Sr73": [10.16, 9.63, 5.33], "Sr74": [10.47, 9.12, 8.53], "Sr75": [5.79, 6.79, 10.83], "Sr76": [9.79, 0.82, 10.76], "Sr79": [1.92, 7.33, 5.21], "Ti85": [0.95, 9.94, 11.37], "Ti89": [0.09, 9.56, 2.66], "Ti97": [11.47, 1.15, 7.92], "Ti98": [0.76, 3.31, 11.26]}}, {"charge": "0", "unpaired_electrons": 1, "carriers": "on or beside the defect", "lowest_of_the_charges_tried_at_fermi_levels": "above 3.95 eV and below 4.41 eV", "formation_energy_in_hse06_ev": 5.22, "formation_energy_in_r2scan_ev": 5.54, "bonds_of_the_added_H": "Ti at 1.93, Ti at 2.11, Sr at 2.59, Sr at 2.63 Å", "atoms_with_most_spin": [{"atom": "Ti85", "spin": 0.8, "from_the_added_atom_angstrom": 2.1, "bonds": "O at 1.87, O at 2.02, O at 2.03, O at 2.04, O at 2.06, H at 2.11 Å"}], "unpaired_electrons_tried_in_either_method": [1], "starts": {"HSE06": 2, "r²SCAN": 14}, "largest_force_ev_per_angstrom": 0.015, "relaxed_positions_of_atoms_that_moved_over_0.15_angstrom": {"O2": [4.7, 2.3, 6.69], "O6": [11.42, -0.27, 6.87], "O14": [4.46, 5.49, 9.23], "O16": [1.49, 1.8, 7.49], "O18": [3.9, 7.1, 0.97], "O20": [0.03, 8.23, 3.81], "O23": [11.5, 7.8, 6.71], "O24": [1.48, 9.03, 1.62], "O34": [7.54, 1.03, 6.21], "O39": [2.58, 10.9, 11.18], "O45": [2.59, 3.03, 10.92], "O46": [1.94, 8.31, 10.79], "O47": [6.34, 7.0, 2.03], "O48": [0.1, 2.26, 9.92], "O49": [0.83, 4.94, -0.56], "O59": [2.72, 6.05, 7.17], "O61": [0.0, 11.07, 1.16], "Sr66": [8.54, 7.21, 3.18], "Sr67": [1.53, 6.61, 1.23], "Sr68": [3.12, 1.17, 9.32], "Sr70": [1.45, 6.67, 9.1], "Sr73": [10.2, 9.66, 5.33], "Sr74": [10.48, 9.12, 8.54], "Sr75": [5.79, 6.8, 10.85], "Sr76": [9.8, 0.82, 10.77], "Sr77": [8.14, 4.16, 4.93], "Sr79": [1.88, 7.35, 5.18], "Ti85": [0.93, 10.02, 11.32], "Ti89": [0.06, 9.58, 2.64], "Ti97": [11.49, 1.17, 7.94], "Ti98": [0.78, 3.33, 11.26]}}, {"charge": "−1", "unpaired_electrons": 2, "carriers": "on or beside the defect", "lowest_of_the_charges_tried_at_fermi_levels": "above 4.41 eV", "formation_energy_in_hse06_ev": 9.64, "formation_energy_in_r2scan_ev": 9.33, "correction_included_in_hse06_ev": 0.13, "bonds_of_the_added_H": "Ti at 2.06, Ti at 2.11, Sr at 2.63, Sr at 2.70 Å", "atoms_with_most_spin": [{"atom": "Ti85", "spin": 0.8, "from_the_added_atom_angstrom": 2.1, "bonds": "O at 1.87, O at 2.04, O at 2.04, O at 2.04, H at 2.06, O at 2.06 Å"}, {"atom": "Ti97", "spin": 0.78, "from_the_added_atom_angstrom": 2.1, "bonds": "O at 1.83, O at 1.88, O at 1.91, H at 2.11, O at 2.42 Å"}, {"atom": "H105", "spin": 0.1}], "other_minima": [{"uncorrected_energy_over_this_in_hse06_ev": -0.05, "unpaired_electrons": 2, "carriers": "some trapped elsewhere in the film"}, {"uncorrected_energy_over_this_in_hse06_ev": 0.34, "unpaired_electrons": 2, "carriers": "some trapped elsewhere in the film"}, {"uncorrected_energy_over_this_in_hse06_ev": 0.81, "unpaired_electrons": 0}], "unpaired_electrons_tried_in_either_method": [0, 2], "starts": {"HSE06": 5, "r²SCAN": 19}, "largest_force_ev_per_angstrom": 0.038, "relaxed_positions_of_atoms_that_moved_over_0.15_angstrom": {"O2": [4.74, 2.31, 6.61], "O3": [7.23, 2.17, 3.78], "O6": [11.33, -0.34, 6.77], "O9": [5.08, 5.03, 6.54], "O10": [11.59, 4.99, 2.56], "O16": [1.53, 1.83, 7.45], "O18": [3.92, 7.09, 1.0], "O20": [0.06, 8.2, 3.78], "O23": [11.51, 7.79, 6.71], "O24": [1.5, 9.02, 1.61], "O34": [7.5, 0.97, 6.21], "O38": [-1.76, 2.03, 7.52], "O39": [2.63, 10.87, 11.22], "O45": [2.62, 3.06, 10.94], "O46": [1.97, 8.3, 10.8], "O47": [6.34, 7.0, 2.06], "O48": [0.14, 2.36, 9.93], "O49": [0.86, 5.0, -0.53], "O51": [10.2, 3.65, 0.21], "O54": [3.72, 8.19, 8.26], "O59": [2.72, 6.03, 7.2], "O61": [0.04, 11.06, 1.14], "Sr66": [8.52, 7.21, 3.17], "Sr67": [1.55, 6.61, 1.26], "Sr68": [2.86, 1.15, 9.29], "Sr70": [1.43, 6.69, 9.11], "Sr73": [10.18, 9.62, 5.28], "Sr74": [10.51, 9.17, 8.5], "Sr75": [5.82, 6.8, 10.88], "Sr79": [1.89, 7.34, 5.2], "Ti85": [0.97, 10.0, 11.29], "Ti97": [11.36, 1.18, 7.79], "Ti98": [0.8, 3.39, 11.26], "Ti100": [10.16, 5.04, 1.37]}}]}